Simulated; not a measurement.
{"subject": "Diffusion of one Al adatom on Au(111) under 1.5% of biaxial tension", "series": ["Adatoms on Au(111) under 1.5% of biaxial tension, in which the adatom changes", "Al adatoms on Au(111), under strain, in which the biaxial strain changes"], "substrate": "The cell has Au₆₄ and one adatom, in 11.77 × 11.77 Å at 60°, and is 22.6 Å high. It was cut from the fcc crystal (a = 4.101 Å in r²SCAN+rVV10), with close-packed rows along x, and its lowest 32 atoms are held. The clean slab was relaxed in each semilocal method, also from one random shake, which found nothing lower by over 0.02 eV. No other reconstruction was tried, whatever the real face does.", "method": {"r²SCAN+rVV10": "Plane-wave PAW in the DFT code, with a cutoff of 450 eV (the middle of a smooth one), 3 × 3 k-points centred on Γ, Gaussian smearing of 0.15 eV extrapolated to zero, and a dipole correction. Sites and saddles were run without spin, unless a test of each found a lower magnetic state. Each site and saddle is converged to 0.03 eV/Å on DFT's own forces, and each saddle's DFT curvature along its path is negative or nearly zero, unless a doubt says otherwise. Forces had an SCF tolerance of 1e-6 eV an atom, which is looser than the default. Each energy had the default, and the program's search for lower electronic states.", "PBEsol": "Converged in the same way at its own lattice constant (-0.4%), with a cutoff of 420 eV. Its points began at r²SCAN+rVV10's, and it had no search of its own for other sites or paths.", "RPBE": "Converged in the same way at its own lattice constant (+2.4%), with a cutoff of 420 eV. Its points began at r²SCAN+rVV10's, and it had no search of its own for other sites or paths.", "search": "The learned potential PET-MAD-S v1.6.0 and then PET-OMAD-S v1.0.0, corrected to this case's 22 r²SCAN+rVV10 points, proposed the structures. From 6 unlike places it found 2 sites and traced 1 path between sites, and 4 exchanges with one surface atom, of which DFT followed the lowest if it came within about 0.6 eV of the hops. Every energy here is DFT's, but which sites a saddle joins, and the stability of each point in other directions, rest on that corrected potential.", "left_out": "The energies have no zero-point or thermal part, and no spin–orbit coupling. The cell is neutral, and the surface has no defects but those named."}, "known_errors": ["No measurement on a strained, capped, alloyed or partly covered metal was compared. Against 87 measured barriers on flat faces, mostly of metals, r²SCAN+rVV10's median error is 26% (0.08 eV), more often too high than too low, which misses our mark of 20%. Between cases that share an adatom or a substrate and differ by over 0.1 eV, it has the right order in 169 of 186 pairs, with a mean error of 47% of the mean difference. The measurements have errors too, and those of different laboratories sometimes differ severalfold. On the 67 that all three have, the median errors are 25% in r²SCAN+rVV10, 26% in PBEsol and 19% in RPBE.", "Against 26 measured adsorption energies of metal atoms, nearly all on metals, r²SCAN+rVV10's median error is 26% (0.53 eV; always guessing the measured median gives 15%), and it binds too strongly in 21. That misses our mark of 10%.", "A harder search from other starts, begun on another potential, was made for 24 random cases of this sort. It changed none of 31 barriers by over 0.03 eV, and 2 more had a value in only one of the searches. Rearranged structures are only met by chance, and it met one over 0.1 eV below the usual search's lowest in 1 of those cases. In one its lowest site was 1.6 eV (20%) higher.", "In 15 random cases on flat metals, two more layers with a finer k-mesh and more vacuum changed barriers by a mean of 0.01 eV (2% of their mean size) and at most 0.03 eV, and adsorption energies by a mean of 0.04 eV (1% or less of their mean size) and at most 0.14 eV. In 1 case the larger cell gave no barrier. In one more the two cells' lowest sites were unlike structures, 2.8 eV apart.", "In 11 random cases on flat metals, a wider cell changed barriers by a mean of 0.01 eV (3% of their mean size) and at most 0.07 eV, and adsorption energies by a mean of 0.04 eV (1% of their mean size) and at most 0.11 eV. In one more the two cells' lowest sites were unlike structures, 1.1 eV apart."], "meanings": "An adsorption energy is from the clean slab and the free atom, and is negative where the atom binds. A barrier for hopping is the highest saddle on the lowest route that was found from the adatom's lowest site to a copy of it, less that site's energy. A structure counts as rearranged, and not as a site, if an atom of the slab has left its place, or if the adatom lies over 2 Å below where it would touch the slab from above (by covalent radii). In an exchange the adatom takes a surface atom's place, and that atom becomes the adatom. Its barrier also counts from the lowest site.", "doubts": ["Some of these results are doubtful; see the notes after them."], "energies_eV": {"barrier for hopping, in the easiest direction": {"r²SCAN+rVV10": 0.09, "PBEsol": 0.082, "RPBE": 0.088}, "barrier for exchange with a surface atom": {"r²SCAN+rVV10": 0.162, "PBEsol": 0.263, "RPBE": 0.034}, "adsorption energy": {"r²SCAN+rVV10": -3.691, "PBEsol": -3.838, "RPBE": -3.069}, "adsorption energy in the rearranged structure": {"r²SCAN+rVV10": -4.114}}, "agreement_between_methods": ["The barrier for hopping spans 0.008 eV among these 3 methods, or 9% of their mean size.", "The adsorption energy spans 0.769 eV among these 3 methods, or 22% of their mean size.", "Of the easiest hop and exchange, the easiest hop is lower in r²SCAN+rVV10 and PBEsol, while exchange is lower in RPBE.", "They agree on the sign of each energy that more than one of them gives."], "rates_per_second": {"about": "At 25, 100, 250 and 400 °C, for crossing one copy of that saddle from the site that its barrier counts from, by transition-state theory with no tunnelling or recrossing. Every method takes r²SCAN+rVV10's prefactors, which treat the adatom alone, on a held slab, as a quantum harmonic oscillator. The prefactors haven't been checked against measurements, and an error of 0.1 eV in a barrier changes a rate 49-fold at 25 °C and 5.6-fold at 400 °C.", "hopping, in the easiest direction": {"prefactor": "5.0e12, 5.0e12, 5.0e12, 5.0e12 (from vibrations of 6.7, 6.8 and 7.1 THz at the site, and 7.4 and 8.7 THz across the saddle)", "note": "The barrier is under 3 kT from 100 °C in r²SCAN+rVV10, PBEsol and RPBE. The motion is then no longer by separate hops, and the rate is only a scale.", "r²SCAN+rVV10": "1.5e11, 3.0e11, 6.8e11, 1.1e12", "PBEsol": "2.1e11, 3.9e11, 8.1e11, 1.2e12", "RPBE": "1.6e11, 3.2e11, 7.1e11, 1.1e12", "fastest_over_slowest": "1.4, 1.3, 1.2, 1.1"}, "exchange with a surface atom": {"prefactor": "5.0e12, 5.0e12, 5.0e12, 5.0e12 (assumed to be that for hopping in the easiest direction, so these rates may be tenfold off or more)", "note": "The barrier is under 3 kT from 25 °C in RPBE, and from 400 °C in r²SCAN+rVV10. The motion is then no longer by separate hops, and the rate is only a scale.", "r²SCAN+rVV10": "9.2e9, 3.2e10, 1.4e11, 3.0e11", "PBEsol": "1.8e8, 1.4e9, 1.5e10, 5.3e10", "RPBE": "1.3e12, 1.7e12, 2.3e12, 2.8e12", "fastest_over_slowest": "7.4e3, 1.2e3, 1.6e2, 52"}}, "routes_in_r²SCAN+rVV10": {"barrier for hopping, in the easiest direction": "Routes of this height span the whole plane. On the corrected potential one of them has 2 moves, of 1.7 and 1.7 Å, and advances by (2.9, 0.0) Å.", "barrier for exchange with a surface atom": "On the corrected potential the Au atom that is pushed out ends 2.9 Å from where the adatom was."}, "sites_and_saddles_in_r²SCAN+rVV10": {"lowest site": {"place": "an hcp hollow (above an atom of the second layer)", "nearest_neighbours_A": "3 Au at 2.43", "height_over_the_clean_slab's_outermost_atom_A": 1.47, "most_displaced_atom_of_the_slab": "Au, by 0.30 Å", "adatom's_Bader_charge_e": 1.49, "adatom's_Hirshfeld_moment_muB": 0.0, "change_in_the_work_function_eV": -0.31, "atoms_around_the_adatom_A": "Al 0.00 0.00 0.00; Au 1.72 0.99 -1.40; Au 0.00 -1.99 -1.40; Au -1.72 0.99 -1.40; Au 0.00 0.00 -3.69; Au 2.94 -1.70 -1.46; Au 0.00 3.40 -1.46; Au -2.95 -1.70 -1.46"}, "saddle of the hop": {"energy_over_the_lowest_site_eV": 0.09, "place": "a bridge", "nearest_neighbours_A": "2 Au at 2.39, 1 Au at 2.70, 1 Au at 2.83", "height_over_the_clean_slab's_outermost_atom_A": 1.54, "most_displaced_atom_of_the_slab": "Au, by 0.37 Å", "adatom's_Bader_charge_e": 1.41, "adatom's_Hirshfeld_moment_muB": 0.0, "change_in_the_work_function_eV": -0.31, "adatom's_rough_share_of_the_motion_along_the_path": 0.82, "atoms_around_the_adatom_A": "Al 0.00 0.00 0.00; Au 0.84 1.64 -1.52; Au -1.00 -1.54 -1.53; Au 1.99 -1.15 -1.41; Au -2.12 1.22 -1.41; Au -0.78 0.45 -3.83"}, "saddle of the exchange": {"energy_over_the_lowest_site_eV": 0.162, "nearest_neighbours_A": "1 Au at 2.34, 2 Au at 2.41", "height_over_the_clean_slab's_outermost_atom_A": 1.34, "most_displaced_atom_of_the_slab": "Au, by 1.15 Å, with its neighbours 1 Al at 2.34, 1 Au at 2.67, 1 Au at 2.68 Å", "adatom's_Bader_charge_e": 1.7, "adatom's_Hirshfeld_moment_muB": 0.0, "change_in_the_work_function_eV": -0.22, "adatom's_rough_share_of_the_motion_along_the_path": 0.09, "atoms_around_the_adatom_A": "Al 0.00 0.00 0.00; Au 0.01 -2.30 -0.44; Au 1.68 1.13 -1.30; Au -1.69 1.12 -1.31; Au 2.82 -1.58 -1.30; Au -2.83 -1.58 -1.30; Au 0.00 0.11 -3.56; Au 0.00 3.55 -1.35"}, "end of the exchange": {"nearest_neighbours_A": "1 Au at 2.38, 1 Au at 2.56, 2 Au at 2.62, 2 Au at 2.77", "height_over_the_clean_slab's_outermost_atom_A": -0.2, "most_displaced_atom_of_the_slab": "Au, by 2.00 Å, with its neighbours 1 Al at 2.38, 2 Au at 2.70 Å", "place": "in the place of the atom that it pushed out", "adatom's_Bader_charge_e": 2.03, "adatom's_Hirshfeld_moment_muB": 0.0, "change_in_the_work_function_eV": -0.19, "atoms_around_the_adatom_A": "Al 0.00 0.00 0.00; Au 0.01 -1.60 1.76; Au 0.00 1.35 -2.17; Au -1.46 2.16 0.22; Au 1.47 2.16 0.22; Au -1.41 -1.23 -2.04; Au 1.42 -1.23 -2.04; Au -2.87 -0.38 0.23; Au 2.88 -0.39 0.23; Au -1.63 -3.11 0.23; Au 1.64 -3.11 0.23; Au -2.94 1.32 -2.13; Au 2.95 1.32 -2.13"}, "other site 1": {"energy_over_the_lowest_site_eV": 0.002, "place": "an fcc hollow (above no atom of the second layer)", "nearest_neighbours_A": "3 Au at 2.43", "height_over_the_clean_slab's_outermost_atom_A": 1.5, "most_displaced_atom_of_the_slab": "Au, by 0.29 Å", "adatom's_Bader_charge_e": 1.49, "adatom's_Hirshfeld_moment_muB": 0.0, "change_in_the_work_function_eV": -0.31, "atoms_around_the_adatom_A": "Al 0.00 0.00 0.00; Au 1.71 -0.99 -1.41; Au 0.00 1.98 -1.41; Au -1.71 -0.99 -1.41; Au 2.93 1.69 -1.49; Au -2.94 1.69 -1.49; Au 0.00 -3.39 -1.49; Au 1.44 0.83 -3.78; Au 0.00 -1.66 -3.78; Au -1.44 0.83 -3.78"}, "rearranged structure": {"energy_over_the_lowest_site_eV": -0.423, "nearest_neighbours_A": "1 Au at 2.37, 1 Au at 2.56, 1 Au at 2.57, 2 Au at 2.60", "height_over_the_clean_slab's_outermost_atom_A": -0.19, "most_displaced_atom_of_the_slab": "Au, by 1.87 Å, with its neighbours 1 Al at 2.37, 2 Au at 2.72 Å", "adatom's_Bader_charge_e": 2.07, "adatom's_Hirshfeld_moment_muB": 0.0, "change_in_the_work_function_eV": -0.17, "atoms_around_the_adatom_A": "Al 0.00 0.00 0.00; Au -1.42 -0.81 1.72; Au 2.54 -0.26 0.23; Au 1.04 2.34 0.23; Au 0.98 -1.13 -2.12; Au -0.49 1.41 -2.12; Au 0.94 -2.74 0.22; Au -1.90 2.18 0.22; Au -1.92 -1.10 -2.02; Au 2.49 1.44 -2.14; Au -2.03 -3.00 0.23; Au -3.62 -0.25 0.22"}}, "clean_surface": {"work_function_eV": {"r²SCAN+rVV10": 5.15, "PBEsol": 5.2, "RPBE": 4.91}, "top_layer's_d_band_centre_from_the_Fermi_level_eV": {"r²SCAN+rVV10": {"Au": -3.66}}}, "free_atom": {"moment_muB": {"r²SCAN+rVV10": 1.0, "PBEsol": 1.0, "RPBE": 1.0}}, "notes_on_the_results": {"doubts": ["The search met a structure in which the atom has gone beneath the surface, or displaced or reacted with its atoms, and which is 0.42 eV lower in r²SCAN+rVV10. So any barriers are those of a metastable adatom, and the barrier to that structure, which wasn't calculated, may be lower."]}, "run_times": ["r²SCAN+rVV10 relaxation of a bulk metal in the DFT code (1 atoms): 8 s on 8 vCPUs (AMD EPYC).", "r²SCAN+rVV10 relaxation of a clean slab (64 atoms): 347 s on 16 vCPUs (AMD EPYC).", "search for sites and paths on the learned potential PET-MAD-S v1.6.0 (65 atoms): 161 s on 8 vCPUs (AMD EPYC).", "r²SCAN+rVV10 single points that steer the search in the DFT code, 4 runs (65 atoms): 10 to 17 s each on one H100.", "search for sites and paths on the learned potential PET-OMAD-S v1.0.0, corrected to the DFT points so far, 4 runs (65 atoms): 115 to 163 s each on 8 vCPUs (AMD EPYC, Intel Xeon).", "r²SCAN+rVV10 points that settle a minimum, and its search for lower states, in the DFT code, 4 runs (65 atoms): 31 to 36 s each on one H100.", "r²SCAN+rVV10 points that settle a saddle, and its search for lower states, in the DFT code, 3 runs (65 atoms): 45 to 57 s each on one H100.", "r²SCAN+rVV10 single point of a clean slab, with the search for lower states, in the DFT code (64 atoms): 704 s on 16 vCPUs (Intel Xeon).", "r²SCAN+rVV10 states of a free atom in the DFT code (1 atoms): 222 s on 8 vCPUs (AMD EPYC).", "r²SCAN+rVV10 single points for the adatom's vibrations in the DFT code, 2 runs (65 atoms): 23 to 29 s each on one H100.", "PBEsol relaxation of a bulk metal in the DFT code (1 atoms): 7 s on 8 vCPUs (AMD EPYC).", "PBEsol relaxation of a clean slab, 2 runs (64 atoms): 46 to 258 s each on 16 vCPUs (AMD EPYC, Intel Xeon).", "PBEsol single point of a clean slab, with the search for lower states, in the DFT code (64 atoms): 450 s on 16 vCPUs (Intel Xeon).", "PBEsol states of a free atom in the DFT code (1 atoms): 65 s on 8 vCPUs (AMD EPYC).", "PBEsol points that settle a saddle, and its search for lower states, in the DFT code, 2 runs (65 atoms): 28 to 33 s each on one H100.", "PBEsol points that settle a minimum, and its search for lower states, in the DFT code, 2 runs (65 atoms): 33 to 48 s each on one H100.", "RPBE relaxation of a bulk metal in the DFT code (1 atoms): 7 s on 8 vCPUs (AMD EPYC).", "RPBE relaxation of a clean slab, 2 runs (64 atoms): 29 to 276 s each on 16 vCPUs (AMD EPYC).", "RPBE single point of a clean slab, with the search for lower states, in the DFT code (64 atoms): 349 s on 16 vCPUs (AMD EPYC).", "RPBE states of a free atom in the DFT code (1 atoms): 41 s on 8 vCPUs (AMD EPYC).", "RPBE points that settle a saddle, and its search for lower states, in the DFT code, 2 runs (65 atoms): 32 to 39 s each on one H100.", "RPBE points that settle a minimum, and its search for lower states, in the DFT code, 2 runs (65 atoms): 27 to 41 s each on one H100."]}